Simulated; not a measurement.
{"material": "amorphous SiO₂/largely crystalline HfO₂ with an oxide layer of 50% Mg and 50% Nb", "family": "dipole layers between amorphous silica and largely crystalline hafnia", "design": {"dopant": "Nb", "codopant": "Mg", "share": 50}, "added_cations_1e14_per_cm2": {"Mg": 3.63, "Nb": 3.63}, "method": "Learned potentials made this structure. NEP89 quenched the two films, and PET-MAD relaxed them, and then, with every mass set to 25 u, melted the middle of the stack at 5000 K, held it at 3200 K for 4.5 ps, cooled it to 1400 K in 9 ps and then to 100 K, and relaxed it. r²SCAN at 500 eV (PAW, Γ point, dipole correction) then relaxed it for up to 12 steps, towards 0.12 eV/Å. Atoms tagged 0 stayed where the potentials put them, and those tagged 2 moved as one body. The undoped stacks' and crystalline oxides' values were calculated beforehand in the DFT code, with the same PAW files. A threshold shift is the vacuum step of a blank, which is the same stack with a layer of HfO₂, less this stack's.", "check_against_measurements": "This method missed its check: for six elements, differences between mean shifts were 0.32 V off, where 0.25 was allowed and predicting no change gives 0.44. That supports a large change's direction, and not its size. The other quantities are unchecked. No measured shift was compared for Nb.", "limits": "There is no silicon channel, gate metal or fixed charge, and the layer was put at the interface by hand. The potentials have no explicit long-range electrostatics. PET-MAD's energies favour large dipoles more than r²SCAN's do, so it probably exaggerates differences between layers. The slab's free faces can set its gap. The melt's height is fixed by an assumed volume for each oxide, which the added thickness mostly repeats.", "note": "This is one small glass. Its step scatters from glass to glass by 0.6 to 1.2 V, depending on the layer, so only the mean of many is a prediction. A state's shares are as the DFT code divides it among the atoms, and another division would give other shares.", "zero_of_the_shifts": "The blank only adds HfO₂ to HfO₂, which should shift nothing, yet its vacuum step lies 0.26 ± 0.05 V from that of the stack with no layer, for an unknown cause. So the zero of these shifts is unsure by about that much, and those from the blank were mostly more negative than the measured ones. This layer's mean shift is negative from the blank and positive from the stack with no layer, so the calculation doesn't show which way it moves a threshold.", "threshold_shift_of_all_cells_V": {"mean": -0.062, "standard_error": 0.082, "cells": 128, "mean_from_the_stack_with_no_layer": 0.203}, "r2SCAN": {"vacuum_step_hafnia_less_silica_eV": -1.535, "slab_gap_eV": 3.516, "highest_filled_state_shares": {"Si": 0.0, "O": 0.95, "Hf": 0.04, "Nb": 0.0, "Mg": 0.0}, "lowest_empty_state_shares": {"Si": 0.0, "O": 0.32, "Hf": 0.05, "Nb": 0.62, "Mg": 0.01}, "threshold_shift_V": -0.26, "largest_force_left_eV_per_angstrom": 0.089, "dopants": {"Mg": {"effective_coordination_number": 3.94, "oxygen_bond_angstrom": 1.995, "share_of_its_oxygens_on_Si": 0.38, "share_of_its_oxygens_on_Hf": 0.56}, "Nb": {"effective_coordination_number": 4.32, "oxygen_bond_angstrom": 1.888, "share_of_its_oxygens_on_Si": 0.21, "share_of_its_oxygens_on_Hf": 0.74}}, "Si_O_Si_bridges": 42, "oxygens_on_one_Si": 12, "O_O_bonds": 0}, "structure_from_the_learned_potentials": {"cell_angstrom": [10.5, 10.5, 29.0], "elements": "Si O O Si O O Si O O O O O O O O O O O Si Si O Si O O O O Si Si O O Si O O Si Si O Si O Si Si O O O O Si Si O O O O O O O Si Si O O O Si Si Si O O Si O O O Si O O O Si O O O O Hf O O O O Hf O O O O Hf O O O O O O Hf O Hf O O Hf O O O O Hf Hf Hf Hf Hf O Hf Hf Hf Hf O Hf Hf Hf O Hf O O O O Hf O Hf O O O O O O O O O O Hf O O Hf O Hf O O Nb O O O O O O O Mg Mg O Nb O O Mg O O Nb Mg O O Nb", "tags": "0010011010001101100100001001101110110010011110000110110111001001011101011112112111121122221212222122122211212111212211221112211122121222112221121111111111111111111111", "positions_angstrom": [[9.808, 4.388, 6.087], [6.827, 3.411, 7.88], [9.011, 6.68, 12.146], [0.954, 9.727, 6.534], [6.502, 7.398, 5.538], [4.98, 6.714, 9.904], [2.939, 4.48, 9.18], [2.878, 5.903, 8.442], [8.422, 7.741, 9.854], [0.759, 0.532, 5.548], [5.803, 4.938, 6.09], [9.678, 7.114, 7.542], [6.832, 5.061, 13.256], [10.31, 3.539, 16.045], [9.866, 4.404, 7.701], [3.077, 8.326, 9.283], [2.787, 10.21, 11.782], [4.779, 7.23, 7.375], [6.358, 0.833, 6.522], [6.841, 9.667, 12.85], [8.28, 4.0, 5.692], [10.03, 7.358, 5.979], [0.396, 3.266, 5.594], [7.738, 0.859, 7.421], [5.981, 4.456, 10.428], [0.888, 8.255, 5.853], [6.811, 3.658, 6.284], [9.141, 8.056, 11.278], [4.019, 1.925, 11.495], [4.859, 0.7, 7.238], [10.408, 4.107, 9.189], [1.017, 0.294, 13.687], [9.437, 1.262, 12.156], [3.263, 0.778, 7.672], [5.825, 3.384, 9.172], [3.314, 4.795, 10.767], [3.914, 7.117, 8.718], [10.159, 9.804, 7.556], [5.655, 1.625, 11.439], [6.037, 6.415, 6.733], [4.265, 3.652, 8.699], [1.218, 1.47, 10.797], [6.06, 1.943, 9.891], [1.515, 3.77, 9.087], [4.822, 5.498, 10.925], [0.844, 1.93, 6.399], [7.196, 6.24, 7.892], [6.655, 10.052, 5.541], [10.175, 5.834, 5.412], [2.552, 8.669, 13.844], [10.105, 5.354, 10.178], [2.39, 1.992, 6.962], [0.128, 8.596, 11.22], [2.789, 1.08, 10.825], [7.415, 8.677, 5.935], [8.236, 9.158, 12.112], [9.702, 2.895, 9.973], [3.202, 0.818, 9.292], [9.21, 0.554, 8.068], [8.287, 7.394, 8.31], [10.051, 1.499, 10.711], [6.299, 2.237, 5.677], [8.869, 8.301, 5.291], [2.484, 10.245, 13.464], [10.222, 1.77, 7.599], [8.918, 4.061, 12.267], [5.93, 0.072, 11.837], [7.588, 3.622, 13.063], [7.6, 8.695, 7.578], [9.313, 0.441, 9.681], [2.43, 9.941, 7.202], [9.874, 5.324, 11.822], [4.74, 2.855, 18.392], [2.586, 3.444, 16.458], [6.311, 5.378, 20.076], [6.29, 9.002, 23.698], [5.927, 4.888, 16.528], [6.222, 8.087, 19.461], [2.792, 9.005, 23.7], [9.867, 8.727, 14.72], [3.126, 3.495, 13.703], [8.621, 2.478, 16.238], [8.177, 6.402, 18.316], [4.536, 6.6, 21.695], [10.275, 6.399, 16.045], [5.278, 3.195, 15.579], [4.535, 2.602, 23.272], [9.788, 6.564, 23.657], [1.038, 9.324, 21.886], [2.788, 3.75, 23.709], [4.665, 5.594, 17.898], [6.286, 1.309, 23.642], [6.033, 8.334, 13.372], [2.789, 10.439, 22.166], [1.03, 1.354, 21.687], [6.29, 10.44, 22.17], [4.534, 1.349, 21.686], [7.603, 4.054, 17.325], [9.79, 10.444, 22.172], [9.79, 9.007, 23.704], [9.914, 5.274, 20.068], [4.539, 9.322, 21.881], [8.039, 1.353, 21.69], [4.54, 7.856, 23.276], [0.645, 1.549, 19.586], [8.11, 4.594, 19.303], [1.036, 2.602, 23.277], [3.188, 4.066, 18.458], [6.283, 3.751, 23.699], [1.052, 6.519, 19.625], [8.289, 8.113, 19.267], [9.493, 0.039, 13.764], [8.041, 7.856, 23.277], [1.989, 5.886, 14.848], [6.286, 5.19, 22.175], [2.787, 5.191, 22.182], [4.824, 6.783, 19.619], [2.38, 2.555, 19.416], [1.039, 7.858, 23.282], [9.786, 1.311, 23.647], [2.879, 7.74, 19.176], [2.704, 0.066, 20.064], [7.04, 2.914, 19.768], [9.788, 5.194, 22.183], [8.042, 6.602, 21.694], [2.436, 9.508, 18.278], [8.589, 8.88, 17.523], [6.259, 0.341, 19.965], [8.039, 4.076, 21.889], [8.042, 9.325, 21.884], [2.912, 5.315, 20.068], [2.789, 6.563, 23.653], [3.497, 0.733, 14.339], [2.784, 1.309, 23.637], [1.038, 4.077, 21.894], [6.292, 6.56, 23.647], [1.104, 7.815, 14.945], [9.523, 0.213, 20.049], [4.534, 4.073, 21.884], [8.036, 2.604, 23.276], [9.786, 3.753, 23.709], [4.41, 1.207, 19.431], [4.658, 5.863, 15.091], [1.034, 6.605, 21.699], [5.889, 6.506, 13.936], [9.589, 0.867, 15.586], [0.774, 5.354, 12.549], [0.873, 0.339, 18.05], [4.579, 5.999, 12.445], [7.449, 0.012, 14.049], [1.447, 8.702, 16.637], [7.908, 3.05, 14.535], [1.868, 8.77, 10.6], [8.544, 7.23, 16.449], [9.562, 2.707, 19.14], [3.622, 2.544, 15.077], [4.025, 0.041, 17.861], [1.453, 5.307, 17.934], [2.622, 5.2, 12.901], [6.499, 2.601, 12.411], [7.024, 6.378, 15.585], [0.953, 4.96, 16.137], [10.103, 9.905, 16.811], [7.804, 1.227, 17.643], [10.358, 8.009, 19.459], [7.895, 1.343, 19.486]]}, "structure_after_r2SCAN": {"cell_angstrom": [10.5, 10.5, 29.0], "elements": "Si O O Si O O Si O O O O O O O O O O O Si Si O Si O O O O Si Si O O Si O O Si Si O Si O Si Si O O O O Si Si O O O O O O O Si Si O O O Si Si Si O O Si O O O Si O O O Si O O O O Hf O O O O Hf O O O O Hf O O O O O O Hf O Hf O O Hf O O O O Hf Hf Hf Hf Hf O Hf Hf Hf Hf O Hf Hf Hf O Hf O O O O Hf O Hf O O O O O O O O O O Hf O O Hf O Hf O O Nb O O O O O O O Mg Mg O Nb O O Mg O O Nb Mg O O Nb", "tags": "0010011010001101100100001001101110110010011110000110110111001001011101011112112111121122221212222122122211212111212211221112211122121222112221121111111111111111111111", "positions_angstrom": [[9.808, 4.388, 6.087], [6.827, 3.411, 7.88], [8.981, 6.622, 12.122], [0.954, 9.727, 6.534], [6.502, 7.398, 5.538], [4.985, 6.676, 9.885], [2.939, 4.475, 9.165], [2.878, 5.903, 8.442], [8.445, 7.726, 9.85], [0.759, 0.532, 5.548], [5.803, 4.938, 6.09], [9.678, 7.114, 7.542], [6.83, 4.943, 13.162], [10.481, 3.39, 15.888], [9.866, 4.404, 7.701], [3.084, 8.32, 9.301], [2.838, 10.142, 11.718], [4.779, 7.23, 7.375], [6.358, 0.833, 6.522], [6.856, 9.624, 12.834], [8.28, 4.0, 5.692], [10.03, 7.358, 5.979], [0.396, 3.266, 5.594], [7.738, 0.859, 7.421], [5.994, 4.412, 10.419], [0.888, 8.255, 5.853], [6.811, 3.658, 6.284], [9.152, 8.003, 11.278], [4.071, 1.862, 11.488], [4.859, 0.7, 7.238], [10.426, 4.085, 9.178], [1.082, -0.035, 13.675], [9.531, 1.198, 12.168], [3.263, 0.778, 7.672], [5.82, 3.355, 9.16], [3.312, 4.774, 10.758], [3.914, 7.117, 8.718], [10.159, 9.804, 7.556], [5.7, 1.554, 11.385], [6.037, 6.415, 6.733], [4.265, 3.652, 8.699], [1.268, 1.465, 10.819], [6.056, 1.893, 9.831], [1.528, 3.75, 9.051], [4.838, 5.46, 10.905], [0.844, 1.93, 6.399], [7.196, 6.24, 7.892], [6.655, 10.052, 5.541], [10.175, 5.834, 5.412], [2.685, 8.451, 13.651], [10.159, 5.33, 10.184], [2.39, 1.992, 6.962], [0.146, 8.54, 11.296], [2.827, 1.037, 10.814], [7.415, 8.677, 5.935], [8.254, 9.118, 12.086], [9.745, 2.872, 9.983], [3.227, 0.822, 9.28], [9.21, 0.554, 8.068], [8.287, 7.394, 8.31], [10.105, 1.473, 10.71], [6.299, 2.237, 5.677], [8.869, 8.301, 5.291], [2.587, 10.055, 13.395], [10.222, 1.77, 7.599], [9.008, 4.009, 12.265], [5.957, 0.002, 11.792], [7.647, 3.545, 13.006], [7.6, 8.695, 7.578], [9.338, 0.431, 9.682], [2.43, 9.941, 7.202], [9.91, 5.304, 11.824], [4.946, 2.686, 18.203], [2.724, 3.28, 16.36], [6.541, 5.234, 19.924], [6.514, 8.865, 23.54], [6.129, 4.718, 16.366], [6.433, 7.924, 19.309], [3.016, 8.867, 23.542], [9.868, 8.499, 14.679], [3.132, 3.362, 13.621], [8.787, 2.345, 16.113], [8.392, 6.236, 18.116], [4.761, 6.462, 21.538], [10.445, 6.241, 15.933], [5.373, 3.096, 15.376], [4.759, 2.464, 23.114], [10.012, 6.426, 23.499], [1.263, 9.186, 21.729], [3.012, 3.612, 23.552], [4.894, 5.405, 17.766], [6.51, 1.171, 23.485], [6.073, 8.288, 13.345], [3.013, 10.302, 22.008], [1.255, 1.216, 21.529], [6.515, 10.302, 22.012], [4.758, 1.211, 21.528], [7.77, 3.884, 17.198], [10.014, 10.306, 22.015], [10.014, 8.869, 23.547], [10.125, 5.156, 19.915], [4.764, 9.184, 21.723], [8.263, 1.215, 21.533], [4.764, 7.718, 23.118], [0.865, 1.42, 19.428], [8.328, 4.443, 19.146], [1.26, 2.464, 23.119], [3.397, 3.91, 18.305], [6.507, 3.613, 23.542], [1.277, 6.387, 19.468], [8.501, 7.908, 19.098], [9.55, -0.149, 13.676], [8.265, 7.718, 23.119], [2.175, 5.787, 14.776], [6.511, 5.052, 22.018], [3.011, 5.053, 22.024], [5.039, 6.622, 19.459], [2.634, 2.404, 19.308], [1.263, 7.72, 23.124], [10.011, 1.173, 23.489], [3.092, 7.591, 18.994], [2.905, -0.097, 19.898], [7.267, 2.76, 19.618], [10.013, 5.056, 22.025], [8.266, 6.464, 21.537], [2.625, 9.366, 18.113], [8.764, 8.767, 17.409], [6.469, 0.197, 19.811], [8.263, 3.938, 21.732], [8.267, 9.187, 21.726], [3.136, 5.171, 19.915], [3.013, 6.425, 23.495], [3.572, 0.57, 14.243], [3.009, 1.171, 23.48], [1.262, 3.939, 21.737], [6.516, 6.422, 23.489], [1.191, 7.668, 14.798], [9.773, 0.098, 19.9], [4.758, 3.935, 21.727], [8.261, 2.466, 23.119], [10.01, 3.615, 23.551], [4.606, 1.055, 19.253], [4.787, 5.814, 15.059], [1.259, 6.467, 21.541], [5.973, 6.439, 13.876], [9.716, 0.719, 15.458], [0.806, 5.438, 12.573], [1.094, 0.238, 17.876], [4.612, 5.959, 12.42], [7.5, -0.044, 14.024], [1.611, 8.587, 16.448], [7.973, 2.987, 14.478], [1.923, 8.624, 10.709], [8.73, 7.195, 16.195], [9.795, 2.582, 18.967], [3.72, 2.398, 14.958], [4.209, -0.111, 17.686], [1.642, 5.153, 17.806], [2.682, 5.12, 12.852], [6.61, 2.495, 12.324], [7.207, 6.226, 15.437], [1.123, 4.814, 16.015], [10.284, 9.785, 16.699], [8.01, 1.071, 17.512], [10.599, 7.881, 19.256], [8.109, 1.184, 19.344]]}, "run_times": ["melt and quench of 2 cells with the learned potential PET-MAD, 64 runs (166 atoms): 3,460 to 5,289 s each on 4 vCPUs (AMD EPYC).", "r²SCAN relaxation, 128 runs (166 atoms): 103 to 1,461 s each on 16 vCPUs (AMD EPYC, Intel Xeon).", "HSE06 single point, 4 runs (166 atoms): 423 to 511 s each on 16 vCPUs (AMD EPYC)."]}